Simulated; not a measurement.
{"formula": "AcZn3N3", "space_group": "P6_3/m", "property": "band gap", "method": {"name": "HSE06, without phonons or spin–orbit coupling, but for the values that name the coupling", "program": "dft", "known_error": "In our tests on 150 semiconductors to which it gave 1 to 4 eV, HSE06 missed the measured gap by 0.3 eV on average, and was up to about 1 eV too narrow in ionic ones."}, "notes": ["The change that spin–orbit coupling makes to the gap is from HSE06 made self-consistent with it."], "values": {"band_gap_eV": 1.5, "gap_type": "direct", "valence_top_at": "Γ", "conduction_bottom_at": "Γ", "least_direct_gap_eV": 1.5, "band_gap_with_spin_orbit_eV": 1.5, "least_direct_gap_with_spin_orbit_eV": 1.5}, "structure": {"cell": {"a": 8.567, "c": 3.372}, "sites": [["Zn", "6h", 0.2981, 0.011, 0.25], ["Ac", "2c", "1/3", "2/3", 0.25], ["N", "6h", 0.3996, 0.2733, 0.25]], "relaxed_in": "r²SCAN", "starting_structure": "a calculated one from the Alexandria database"}, "ground_state": {"method": "r²SCAN", "program": "dft", "energy_above_hull_meV_per_atom": 0, "band_gap_eV": 0.78, "band_gap_with_spin_orbit_eV": 0.79, "magnetic_order": "none"}, "run_times": {"this_property": ["HSE06 single point, 2 runs (14 atoms): 13 s (20 k-points) and 69 s (128 k-points) on 16 vCPUs (Intel Xeon).", "HSE06+SOC single point (14 atoms, 20 k-points): 2.1 min on 32 vCPUs (Intel Xeon).", "Together these used 89 vCPU-minutes."]}}